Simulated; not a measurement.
{"formula": "Ca3Ge(SO4)2(OH)6·3H2O", "space_group": "P6_3/mmc", "property": "large polarons", "method": {"name": "r²SCAN, by Fröhlich's model and Feynman's solution of it, from the band masses, the Born charges and the vibrations at Γ", "program": "dft", "known_error": "In our tests on six simple semiconductors and halides, the electrons' coupling lay within 20% of the value that follows from measurements in five (listed by Devreese, arXiv:cond-mat/0004497) and was half of it in CuCl (whose measured phonon we took from memory), and holes, edges of d or f bands and compounds of Pb, Bi or Po weren't tested."}, "notes": ["Masses are in electron masses, at the polar phonons' energy from each band edge, and α is the Fröhlich coupling. The model leaves out short-range forces, which can trap a carrier whatever its α.", "The remaining notes are on the crystal's structure and ground state.", "The gap in r²SCAN is typically 20 to 30% too narrow, by our tests."], "values": {"electron_frohlich_coupling": 2.71, "electron_polaron_binding_meV": 173, "electron_polaron_mass_m_e": 0.97, "hole_frohlich_coupling": 7.05, "hole_polaron_binding_meV": null, "hole_polaron_mass_m_e": null, "mean_longitudinal_polar_phonon_meV": 62}, "structure": {"cell": {"a": 8.486, "c": 10.824}, "sites": [["Ca", "6h", 0.1517, 0.3034, 0.25], ["Ge", "2a", 0, 0, 0], ["H", "12k", 0.156, 0.312, 0.5598], ["H", "12k", 0.4492, 0.8984, 0.6809], ["S", "4f", "1/3", "2/3", 0.0254], ["O", "4f", "1/3", "2/3", 0.6118], ["O", "6h", 0.508, 0.016, 0.25], ["O", "12k", 0.101, 0.202, 0.6099], ["O", "12k", 0.2382, 0.4764, 0.0685]], "relaxed_in": "r²SCAN", "starting_structure": "a measured one from the Crystallography Open Database"}, "ground_state": {"method": "r²SCAN", "program": "dft", "energy_above_hull_meV_per_atom": 0, "magnetic_order": "none"}, "notes_on_the_results": {"notes": ["ε∞ is 2.54 and ε₀ is 6.13, and 1/ε∞ − 1/ε₀, as a mean over directions, is 0.230. The longitudinal polar modes that screen most lie between 26 and 151 meV. One mean stands for them only roughly.", "Electrons, at Γ: the conductivity mass is 0.55, and α uses ⟨√m⟩² = 0.55. Summed over the polar modes, α is 2.71, and with a mean phonon of 62 meV the length √(ħ/2mω) is 10.7 Å. The polaron is bound by 173 meV, and its mass is 0.97.", "Holes, at Γ: the conductivity mass is 4.4, and α uses ⟨√m⟩² = 3.9. Summed over the polar modes, α is 7.05, and with a mean phonon of 62 meV the length √(ħ/2mω) is 3.9 Å. The polaron is bound by 512 meV, and its mass is 120. With the band's anisotropy, the coupling adds to the polaron's mass, to first order, as α = 8.85 would in a round band. By direction and band, the masses run from about 2.1 to 20 or more, so one mass stands for them only roughly. The polaron's binding and mass count as no value, since so strongly coupled a carrier may well trap itself and hop, which a large polaron's model doesn't describe.", "Each band within 0.12 eV of an edge is calculated out to 0.4 Å⁻¹ from it, and interpolated smoothly between the calculated directions. The conductivity mass is from the carriers' mean squared speed in those bands, by Boltzmann's weights. Their kT is set to two fifths of the phonons' energy, so that a parabolic band's current would be carried at that energy.", "For the coupling and the range of masses, a band is taken as a parabola in each direction, which understates α and the polaron's mass where it flattens further out. Where it doesn't reach the phonons' energy, the parabola is fitted where it comes nearest to that, and is rough. In the coupling, a split-off band counts by its Boltzmann factor at 300 K, or is left out if it's over 0.04 eV away and flat in some direction. A polaron's mass is the conductivity mass times the factor that Feynman's whole solution gives for the ellipsoid that best fits its band."]}, "run_times": {"this_property": ["r²SCAN DFPT Γ-point phonons, permittivity and Born charges with their ground state (70 atoms, 3×3×3 k-mesh, further k-points of its own for the field's response): 5.2 min on 16 vCPUs (Intel Xeon).", "r²SCAN single point with band energies (70 atoms, 3×3×3 k-mesh, bands at 42 k-points): 1.7 min on 16 vCPUs (Intel Xeon).", "Together these used 1.8 vCPU-hours."]}}